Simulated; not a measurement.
{"material": "amorphous SiO₂/largely crystalline HfO₂ with an oxide layer of 75% Ga and 25% Nb", "family": "dipole layers between amorphous silica and largely crystalline hafnia", "design": {"dopant": "Nb", "codopant": "Ga", "share": 75}, "added_cations_1e14_per_cm2": {"Ga": 5.44, "Nb": 1.81}, "method": "Learned potentials made this structure. NEP89 quenched the two films, and PET-MAD relaxed them, and then, with every mass set to 25 u, melted the middle of the stack at 5000 K, held it at 3200 K for 4.5 ps, cooled it to 1400 K in 9 ps and then to 100 K, and relaxed it. r²SCAN at 500 eV (PAW, Γ point, dipole correction) then relaxed it for up to 12 steps, towards 0.12 eV/Å. Atoms tagged 0 stayed where the potentials put them, and those tagged 2 moved as one body. The undoped stacks' and crystalline oxides' values were calculated beforehand in the DFT code, with the same PAW files. A threshold shift is the vacuum step of a blank, which is the same stack with a layer of HfO₂, less this stack's.", "check_against_measurements": "This method missed its check: for six elements, differences between mean shifts were 0.32 V off, where 0.25 was allowed and predicting no change gives 0.44. That supports a large change's direction, and not its size. The other quantities are unchecked. No measured shift was compared for Ga. No measured shift was compared for Nb.", "limits": "There is no silicon channel, gate metal or fixed charge, and the layer was put at the interface by hand. The potentials have no explicit long-range electrostatics. PET-MAD's energies favour large dipoles more than r²SCAN's do, so it probably exaggerates differences between layers. The slab's free faces can set its gap. The melt's height is fixed by an assumed volume for each oxide, which the added thickness mostly repeats.", "note": "This is one small glass. Its step scatters from glass to glass by 0.6 to 1.2 V, depending on the layer, so only the mean of many is a prediction. A state's shares are as the DFT code divides it among the atoms, and another division would give other shares.", "zero_of_the_shifts": "The blank only adds HfO₂ to HfO₂, which should shift nothing, yet its vacuum step lies 0.26 ± 0.05 V from that of the stack with no layer, for an unknown cause. So the zero of these shifts is unsure by about that much, and those from the blank were mostly more negative than the measured ones.", "threshold_shift_of_all_cells_V": {"mean": 0.107, "standard_error": 0.062, "cells": 126, "mean_from_the_stack_with_no_layer": 0.369}, "r2SCAN": {"vacuum_step_hafnia_less_silica_eV": -1.967, "slab_gap_eV": 3.71, "highest_filled_state_shares": {"Si": 0.0, "O": 0.93, "Hf": 0.04, "Ga": 0.02, "Nb": 0.0}, "lowest_empty_state_shares": {"Si": 0.01, "O": 0.38, "Hf": 0.07, "Ga": 0.11, "Nb": 0.42}, "threshold_shift_V": 1.115, "largest_force_left_eV_per_angstrom": 0.096, "dopants": {"Ga": {"effective_coordination_number": 3.73, "oxygen_bond_angstrom": 1.841, "share_of_its_oxygens_on_Si": 0.33, "share_of_its_oxygens_on_Hf": 0.71}, "Nb": {"effective_coordination_number": 4.49, "oxygen_bond_angstrom": 1.912, "share_of_its_oxygens_on_Si": 0.27, "share_of_its_oxygens_on_Hf": 0.64}}, "Si_O_Si_bridges": 42, "oxygens_on_one_Si": 12, "O_O_bonds": 0}, "structure_from_the_learned_potentials": {"cell_angstrom": [10.5, 10.5, 29.0], "elements": "Si O Si O O O O O O Si O O O O Si Si O Si O Si O O O O Si O Si Si O O Si O O Si Si Si O O O Si O Si O O O Si Si Si Si O O O O O O O O O O O Si Si O O Si O O Si O O O O O O O Hf Hf O O Hf O O O Hf O O Hf O Hf O O Hf O Hf O O Hf Hf O O Hf O O Hf O O O O Hf Hf Hf O O O O O Hf O Hf O O O O O O O O Hf Hf O O O Hf Hf Hf O O O O O O Hf Hf O O Ga O Nb O Ga O O Ga O Ga Nb Ga O O O O Ga O O O O", "tags": "0001010000110101000111100111100111110110010100100001100100011101111000111121211111212121212121111122121121212222111221222221121112212212122212221111111111111111111111", "positions_angstrom": [[9.522, 5.212, 6.484], [1.116, 10.161, 7.695], [8.882, 2.516, 6.477], [1.544, 10.028, 12.373], [2.77, 6.05, 5.652], [8.179, 2.195, 12.892], [8.828, 3.955, 5.7], [6.67, 3.954, 9.05], [2.35, 8.626, 5.77], [1.227, 9.735, 6.105], [1.786, 6.864, 12.334], [0.281, 3.864, 11.611], [7.623, 1.512, 6.21], [4.092, 8.303, 10.089], [9.323, 7.994, 6.424], [3.473, 4.414, 9.198], [2.025, 3.406, 5.389], [4.542, 7.228, 8.935], [2.175, 1.933, 7.44], [2.733, 0.601, 12.409], [7.936, 0.239, 11.096], [0.914, 1.789, 9.737], [5.037, 0.365, 15.992], [5.944, 7.46, 8.116], [6.15, 8.318, 6.736], [4.019, 0.023, 11.581], [9.712, 5.071, 11.245], [9.798, 7.779, 9.551], [3.115, 0.214, 9.217], [8.635, 5.38, 7.852], [1.447, 2.0, 5.983], [5.912, 9.912, 9.774], [6.239, 2.16, 11.01], [6.279, 0.345, 14.875], [8.478, 2.365, 14.481], [1.392, 2.956, 10.844], [1.71, 0.561, 5.262], [4.312, 3.085, 9.533], [6.68, 9.262, 15.003], [3.375, 7.465, 6.22], [9.518, 6.581, 5.642], [7.104, 1.275, 12.059], [7.717, 8.217, 6.316], [4.348, 5.744, 9.552], [3.365, 7.484, 7.845], [2.111, 4.739, 6.365], [1.872, 6.33, 13.862], [8.258, 4.146, 8.827], [6.875, 0.624, 7.376], [3.033, 4.495, 7.661], [9.944, 7.774, 7.93], [6.184, 0.582, 13.239], [2.261, 2.087, 11.908], [5.924, 9.937, 6.828], [8.842, 2.826, 8.075], [8.317, 8.434, 9.9], [4.935, 7.755, 5.765], [0.576, 4.932, 6.864], [10.242, 9.147, 5.735], [0.453, 8.726, 10.158], [7.57, 9.874, 9.752], [5.847, 2.657, 9.514], [5.98, 1.523, 8.369], [10.082, 6.326, 10.248], [4.276, 9.938, 10.09], [8.732, 4.185, 10.329], [7.82, 6.715, 15.186], [1.67, 0.915, 8.592], [10.326, 1.927, 6.105], [8.086, 10.448, 8.222], [2.17, 4.171, 10.102], [1.905, 7.62, 14.893], [5.105, 8.959, 19.77], [1.547, 1.159, 19.943], [1.501, 4.674, 23.734], [1.563, 10.336, 18.38], [8.506, 6.119, 22.204], [7.239, 6.632, 17.884], [4.923, 7.103, 15.891], [10.292, 7.824, 19.648], [1.598, 8.925, 19.928], [10.154, 6.36, 18.254], [6.749, 2.283, 21.728], [10.193, 2.562, 19.417], [1.495, 2.23, 23.671], [3.21, 4.133, 18.346], [3.25, 3.526, 23.31], [1.615, 0.114, 16.282], [6.751, 3.533, 23.314], [1.352, 3.629, 19.865], [5.004, 9.924, 23.73], [3.243, 2.574, 19.598], [10.248, 7.526, 21.713], [3.312, 7.888, 19.616], [6.803, 1.102, 18.151], [3.312, 9.314, 18.063], [8.533, 10.327, 18.211], [5.03, 10.447, 18.255], [6.754, 10.253, 21.917], [8.507, 9.931, 23.728], [6.788, 2.411, 19.656], [3.254, 4.997, 21.918], [3.087, 6.694, 18.001], [6.775, 7.756, 19.58], [10.251, 10.252, 21.907], [8.869, 10.041, 16.287], [3.249, 2.276, 21.722], [8.423, 6.404, 20.155], [5.004, 0.868, 22.208], [10.254, 8.78, 23.296], [1.502, 0.864, 22.195], [10.243, 2.28, 21.716], [4.935, 1.113, 20.009], [5.2, 3.604, 19.7], [8.432, 8.921, 19.714], [8.502, 2.238, 23.68], [5.004, 6.115, 22.207], [4.424, 2.808, 15.204], [3.256, 8.778, 23.3], [6.764, 7.531, 21.722], [3.258, 7.524, 21.718], [3.256, 10.249, 21.91], [4.998, 4.676, 23.738], [3.162, 0.747, 13.965], [10.393, 9.21, 18.196], [1.504, 7.483, 23.666], [5.584, 4.753, 16.967], [1.443, 5.165, 18.455], [4.918, 4.71, 15.117], [8.514, 7.487, 23.679], [6.753, 5.004, 21.925], [7.318, 1.562, 15.286], [8.502, 0.872, 22.202], [1.503, 6.11, 22.2], [0.388, 4.005, 15.622], [4.997, 2.233, 23.684], [8.583, 1.219, 20.038], [5.009, 7.484, 23.677], [8.503, 4.681, 23.735], [10.253, 4.998, 21.914], [3.387, 1.375, 17.879], [6.759, 8.781, 23.306], [10.25, 3.527, 23.306], [1.505, 9.924, 23.721], [5.033, 6.378, 19.898], [8.563, 5.449, 18.544], [6.641, 9.053, 17.748], [6.65, 7.738, 16.136], [9.988, 1.897, 14.918], [1.362, 8.428, 11.644], [1.858, 2.71, 15.659], [8.321, 3.719, 19.192], [2.91, 6.846, 16.174], [3.303, 5.602, 14.318], [10.368, 0.463, 15.982], [3.224, 1.479, 15.68], [7.986, 5.352, 13.927], [8.967, 5.711, 12.497], [10.445, 3.842, 17.686], [1.655, 5.354, 16.459], [0.693, 5.239, 14.103], [4.814, 5.055, 18.558], [1.532, 6.43, 20.091], [6.298, 4.76, 13.808], [10.214, 1.188, 17.94], [8.75, 3.937, 14.924]]}, "structure_after_r2SCAN": {"cell_angstrom": [10.5, 10.5, 29.0], "elements": "Si O Si O O O O O O Si O O O O Si Si O Si O Si O O O O Si O Si Si O O Si O O Si Si Si O O O Si O Si O O O Si Si Si Si O O O O O O O O O O O Si Si O O Si O O Si O O O O O O O Hf Hf O O Hf O O O Hf O O Hf O Hf O O Hf O Hf O O Hf Hf O O Hf O O Hf O O O O Hf Hf Hf O O O O O Hf O Hf O O O O O O O O Hf Hf O O O Hf Hf Hf O O O O O O Hf Hf O O Ga O Nb O Ga O O Ga O Ga Nb Ga O O O O Ga O O O O", "tags": "0001010000110101000111100111100111110110010100100001100100011101111000111121211111212121212121111122121121212222111221222221121112212212122212221111111111111111111111", "positions_angstrom": [[9.522, 5.212, 6.484], [1.116, 10.161, 7.695], [8.882, 2.516, 6.477], [1.722, 10.084, 12.331], [2.77, 6.05, 5.652], [8.464, 2.256, 12.731], [8.828, 3.955, 5.7], [6.67, 3.954, 9.05], [2.35, 8.626, 5.77], [1.227, 9.735, 6.105], [2.123, 6.971, 12.133], [0.318, 3.848, 11.571], [7.623, 1.512, 6.21], [4.103, 8.328, 10.074], [9.323, 7.994, 6.424], [3.497, 4.415, 9.188], [2.025, 3.406, 5.389], [4.542, 7.228, 8.935], [2.175, 1.933, 7.44], [2.899, 0.672, 12.346], [8.062, 0.27, 11.01], [0.938, 1.78, 9.751], [5.463, 0.484, 15.872], [5.944, 7.46, 8.116], [6.15, 8.318, 6.736], [4.172, 0.108, 11.507], [9.847, 5.11, 11.141], [9.85, 7.796, 9.541], [3.13, 0.207, 9.199], [8.635, 5.38, 7.852], [1.447, 2.0, 5.983], [5.974, 9.888, 9.749], [6.353, 2.202, 10.987], [6.698, 0.438, 14.769], [8.891, 2.434, 14.289], [1.444, 2.959, 10.822], [1.71, 0.561, 5.262], [4.329, 3.086, 9.549], [7.141, 9.369, 14.87], [3.375, 7.465, 6.22], [9.518, 6.581, 5.642], [7.315, 1.356, 11.97], [7.717, 8.217, 6.316], [4.364, 5.747, 9.55], [3.365, 7.484, 7.845], [2.111, 4.739, 6.365], [2.247, 6.449, 13.657], [8.258, 4.146, 8.827], [6.875, 0.624, 7.376], [3.033, 4.495, 7.661], [9.944, 7.774, 7.93], [6.434, 0.693, 13.179], [2.369, 2.143, 11.875], [5.924, 9.937, 6.828], [8.842, 2.826, 8.075], [8.35, 8.404, 9.901], [4.935, 7.755, 5.765], [0.576, 4.932, 6.864], [10.242, 9.147, 5.735], [0.446, 8.802, 10.168], [7.625, 9.852, 9.732], [5.864, 2.659, 9.512], [5.98, 1.523, 8.369], [10.251, 6.318, 10.112], [4.339, 9.956, 10.038], [8.755, 4.258, 10.32], [8.289, 6.828, 15.054], [1.67, 0.915, 8.592], [10.326, 1.927, 6.105], [8.086, 10.448, 8.222], [2.186, 4.189, 10.078], [2.263, 7.737, 14.688], [5.623, 9.102, 19.59], [2.057, 1.327, 19.767], [2.025, 4.844, 23.53], [2.072, 10.494, 18.217], [9.031, 6.289, 22.0], [7.721, 6.723, 17.71], [5.351, 7.228, 15.684], [10.804, 7.991, 19.456], [2.112, 9.084, 19.748], [10.672, 6.566, 18.041], [7.274, 2.453, 21.524], [10.673, 2.723, 19.211], [2.019, 2.401, 23.467], [3.725, 4.327, 18.182], [3.774, 3.696, 23.106], [2.091, 0.209, 16.132], [7.275, 3.703, 23.11], [1.839, 3.783, 19.622], [5.528, 10.095, 23.526], [3.748, 2.746, 19.4], [10.772, 7.696, 21.509], [3.814, 8.031, 19.403], [7.311, 1.222, 17.965], [3.82, 9.472, 17.893], [9.042, 10.468, 18.008], [5.534, 10.58, 18.092], [7.278, 10.423, 21.713], [9.031, 10.101, 23.524], [7.298, 2.549, 19.456], [3.778, 5.167, 21.714], [3.506, 6.88, 17.767], [7.29, 7.888, 19.38], [10.775, 10.422, 21.703], [9.382, 10.147, 16.105], [3.773, 2.446, 21.519], [8.963, 6.55, 19.947], [5.529, 1.038, 22.004], [10.778, 8.95, 23.092], [2.026, 1.035, 21.992], [10.767, 2.45, 21.513], [5.448, 1.278, 19.818], [5.729, 3.756, 19.475], [8.932, 9.068, 19.512], [9.027, 2.408, 23.476], [5.529, 6.286, 22.003], [4.802, 2.928, 14.989], [3.78, 8.948, 23.097], [7.289, 7.701, 21.518], [3.782, 7.695, 21.514], [3.78, 10.419, 21.706], [5.522, 4.847, 23.534], [3.436, 0.85, 13.86], [10.898, 9.392, 18.035], [2.028, 7.653, 23.462], [6.046, 4.875, 16.712], [1.936, 5.333, 18.243], [5.287, 4.836, 14.904], [9.038, 7.657, 23.475], [7.278, 5.174, 21.721], [7.774, 1.626, 15.151], [9.026, 1.042, 21.998], [2.027, 6.281, 21.996], [0.808, 4.123, 15.437], [5.521, 2.404, 23.48], [9.102, 1.369, 19.841], [5.534, 7.654, 23.473], [9.028, 4.852, 23.531], [10.777, 5.168, 21.71], [3.86, 1.527, 17.716], [7.284, 8.951, 23.102], [10.774, 3.697, 23.102], [2.029, 10.095, 23.517], [5.528, 6.525, 19.675], [9.115, 5.58, 18.327], [7.128, 9.156, 17.561], [7.086, 7.83, 15.972], [10.425, 1.977, 14.658], [1.537, 8.516, 11.523], [2.244, 2.805, 15.6], [8.804, 3.874, 19.034], [3.337, 7.0, 15.935], [3.7, 5.76, 14.087], [10.865, 0.581, 15.761], [3.647, 1.599, 15.547], [8.353, 5.444, 13.833], [9.262, 5.889, 12.394], [10.828, 4.07, 17.505], [2.136, 5.448, 16.242], [1.095, 5.329, 13.91], [5.36, 5.2, 18.332], [2.057, 6.585, 19.888], [6.674, 4.871, 13.627], [10.713, 1.369, 17.725], [9.147, 4.002, 14.76]]}, "run_times": ["melt and quench of 2 cells with the learned potential PET-MAD, 64 runs (166 atoms): 2,062 to 4,913 s each on 4 vCPUs (AMD EPYC, Intel Xeon).", "r²SCAN relaxation, 128 runs (166 atoms): 105 to 1,262 s each on 16 vCPUs (AMD EPYC, Intel Xeon).", "HSE06 single point, 4 runs (166 atoms): 441 to 734 s each on 16 vCPUs (AMD EPYC)."]}